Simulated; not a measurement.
{"material": "perovskite SrTiO₃ with 3 Ba for Sr in 4 formula units, in the lowest arrangement found, as a (001) film clamped to the lattice of SrRuO₃", "wanted": "its permittivity, soft modes and gap, as a capacitor's dielectric", "series": ["perovskite SrTiO₃ with n times 1 Ba for Sr, in the lowest arrangement found, as a (001) film clamped to the lattice of SrRuO₃: the share changes", "perovskite SrTiO₃ with 3 Ba for Sr in 4 formula units, in the lowest arrangement found, as a (hkl) film clamped to the lattice of SrRuO₃: the film's plane changes", "perovskite SrTiO₃ with 3 Ba for Sr in 4 formula units, in the lowest arrangement found, as a (001) film clamped to the lattice of an electrode: the electrode changes"], "method": "Plane-wave PAW DFT in VASP 6.6.1 (a patched build, r10), at 0 K and without spin, in a neutral periodic cell, SrBa₃Ti₄O₁₂. It has a cutoff of 600 eV, mostly the GW potentials, a correction for Pulay stress, and 16 k-points, moved a quarter of a step off Γ. The learned potential PET-MAD searched for distortions from 33 shaken starts, and PBEsol relaxed its lowest minimum. Each functional relaxed the atoms and the lattice itself, and went on downhill wherever a vibration at Γ was unstable, alone or with a strain, whose stiffness was taken from the learned potential. So only distortions with this cell's period were tried. The film is a bulk cell with no surfaces, which can stretch and shear out of its plane. Its strain is counted from the stress-free cell's lattice in the same functional, made cubic at its own volume, and is positive in tension. The electrode gives only its lattice, which is relaxed in that functional without spin. The misfit is between the two crystals' lattices, each averaged to its ideal phase's symmetry. Force constants are by central differences: along all 57 directions in PBEsol, and along the soft and polar ones (14 in r²SCAN+rVV10 and 14 in the LDA) in the others, with PBEsol's between the rest. Optical permittivities and Born charges are by perturbation theory, which VASP doesn't have for meta-GGAs. So each permittivity that is labelled r²SCAN+rVV10 has that functional's structure and forces, but PBEsol's optical part and Born charges on that structure. For fields of 1 MV/cm, the atoms are relaxed at fixed strain under the field's forces on their zero-field Born charges, with the symmetry that the field leaves. Gaps are on a finer mesh through Γ. A hybrid's is for the r²SCAN+rVV10 structure, as PBEsol's gap there plus the hybrid's change from it on a coarse mesh. The dielectric-dependent hybrid is PBE0 with its share of exact exchange set to 1 over PBEsol's mean optical permittivity there.", "definitions": "Permittivities are relative and at fixed strain, for one domain with classical ions at 0 K, and have no part from moving walls, hopping defects or carriers. a, b and c are the conventional axes of the ideal perovskite structure, as this cell deforms them. Where it shears them, values along a, b and c are along the three perpendicular directions that lie nearest to them. A mean is a third of the trace. A numerical range is for every force constant being 0.1 eV/Å² stiffer or softer, and a permittivity is given as over a value where a direction that carries a dipole is too flat to resolve. The permittivity between two fields is the change in electric displacement over the change in field, each applied to the relaxed cell. An axis's soft mode is the lowest transverse vibration that gives at least a tenth of the ions' permittivity along it, or else the one that gives most. Where several give about a tenth, a slight change in the forces can change which that is. Even with no strain, a film's plane can split equal vibrations, and so their share. A negative frequency is an imaginary one. A polar distortion is one that allows a polarisation which the ions on their ideal sites wouldn't, and may be only a dopant's off-centring. Shifts are from the nearest ideal sites, less the anions' mean shift. Their polarisation has no part from the electrons, and includes that of the atoms that move around a dopant or vacancy, which isn't ferroelectricity. Space groups hold within 0.012 Å, and coordinations are Hoppe's effective ones. A cell's framework is the bonds of the cations on Ti's sites, up to 1.3 times each one's mean length. The cell counts as its phase while it keeps most of the ideal framework's bonds, gains few others, and keeps roughly its shape, so it may be tilted, distorted, or rebuilt around a dopant.", "known_errors": ["Against measurements, where the first method is judged by marks that were set beforehand. In these checks alone, a cell with any polar distortion counts as having a 1/ε of 0, since none of the measured crystals is ferroelectric.", "1/ε of titanates and KTaO₃ at room temperature, in r²SCAN+rVV10, PBEsol and the LDA: 5 values are off by a mean 46%, 61% and 32%, or with signs −43%, −61% and −12% (mark 20%). That misses. Scored again afterwards, with each polar cell's own permittivity: 5 values are off by a mean 36%, 42% and 32%, or with signs −33%, −41% and −12%.", "1/ε of rutile, titanates and BaZrO₃ under 50 K, in r²SCAN+rVV10, PBEsol and the LDA: 6 values are off by a mean 32%, 49% and 31%, or with signs −27%, −49% and −2.7% (mark 20%). That misses.", "1/ε between undoped oxides or their axes, in r²SCAN+rVV10, PBEsol and the LDA: 20 changes are off by 23%, 24% and 26% of their mean size (mark 50%); the sign is right in 20, 20 and 20 of 20 (mark 80%). That passes. Scored again afterwards, with each polar cell's own permittivity: 20 changes are off by 24%, 26% and 26% of their mean size; the sign is right in 20, 19 and 20 of 20.", "1/ε with doping or alloying, in rutile, perovskites and MgO, where Al in rutile has only a sign, in r²SCAN+rVV10, PBEsol and the LDA: 7 changes are off by 132%, 122% and 136% of their mean size (mark 50%); the sign is right in 8, 5 and 7 of 10 (mark 80%). That misses. Scored again afterwards, with each polar cell's own permittivity: 7 changes are off by 62%, 72% and 63% of their mean size; the sign is right in 8, 6 and 7 of 10.", "Whether a crystal, alloy or strained film is ferroelectric when cold, in r²SCAN+rVV10, PBEsol and the LDA: it's right in 17, 15 and 17 of 19 (mark 80%). That passes.", "Anatase's soft mode under strain, with no measurement on strained rutile, in r²SCAN+rVV10, PBEsol and the LDA: 3 changes are off by 113%, 121% and 62% of their mean size (mark 50%); the sign is right in 3, 3 and 3 of 3 (mark 100%). That misses.", "SrTiO₃'s permittivity between ±1 MV/cm at room temperature, from a fit that is probably extrapolated, and which of two directions in rutile a field lowers more, in r²SCAN+rVV10, PBEsol and the LDA: 1 value is off by 39%, 54% and 17%, or with signs 39%, 54% and 17% (mark 30%); the sign is right in 1, 1 and 1 of 1 (mark 100%). That misses.", "Undoped oxides' soft modes at room temperature, in r²SCAN+rVV10, PBEsol and the LDA: 11 values are off by a mean 17%, 27% and 15%, or with signs −14%, −27% and −9% (mark 15%). That misses.", "Lattice constants from rutile to RuO₂, IrO₂ and SnO₂, in r²SCAN+rVV10, PBEsol and the LDA: 6 changes are off by 10%, 17% and 16% of their mean size (mark 20%); the sign is right in 6, 6 and 6 of 6 (mark 100%). That passes.", "Undoped oxides' lattice constants at room temperature, in r²SCAN+rVV10, PBEsol and the LDA: 12 values are off by a mean 0.2%, 0.3% and 1.2%, or with signs −0.2%, −0.3% and −1.2% (mark 0.5%). That passes.", "Undoped oxides' optical permittivity, which for the first method is PBEsol's on its structure, in r²SCAN+rVV10, PBEsol and the LDA: 7 values are off by a mean 15%, 16% and 15%, or with signs 15%, 16% and 15% (mark 10%). That misses.", "Undoped oxides' gaps, mostly optical ones, in HSE06, the dielectric-dependent hybrid, r²SCAN+rVV10, PBEsol and the LDA: 18 values are off by a mean 8%, 6%, 29%, 42% and 40%, or with signs −2.6%, 3.0%, −29%, −42% and −40% (mark 10%); 11 changes are off by 38%, 20%, 38%, 48% and 43% of their mean size (mark 50%); the sign is right in 10, 11, 10, 9 and 10 of 11 (mark 80%). That passes.", "Undoped SrTiO₃ is slightly ferroelectric here in r²SCAN+rVV10 and PBEsol, but not in the LDA, so a change that undoes this can raise its permittivity. The real crystal isn't polar even when cold, because of its ions' quantum motion, which is left out here.", "A ferroelectric cell's permittivity is that of one frozen domain. So a dopant or strain that makes it more polar can lower it here, and yet raise it at room temperature, by bringing the Curie point nearer. No such permittivity has a check against measurements.", "A finer k-mesh moved a soft mode's force constant by up to 0.1 eV/Å² in rutile, anatase and SrTiO₃, which is about 3% of a permittivity of 100, and 30% of one of 1,000. Equivalent axes can differ by as much. Four cases were repeated whole on finer meshes, which moved their gaps by under 1%.", "In the first 63 repeats in Quantum ESPRESSO, with other potentials, PBEsol's 1/ε differed by a median 3%. Soft crystals differed more: KTaO₃'s permittivity was about 330 here and 2,500 there, and BaO's 109 and 75.", "A doped cell is one arrangement, and not an average over them. So the arrangement, and the cell's shape, can decide the sign of a change, and of a trend with the share.", "The learned potential slightly favours polar forms. Of the first 135 cells that were searched again from another seed, two ended lower, by 1 and 4 meV per formula unit. "], "doubts": ["Some of these results are doubtful; see the notes after them."], "static_permittivity_normal_to_the_film": {"r²SCAN+rVV10": 26.2, "PBEsol": 29.3, "LDA": 37.1}, "static_permittivity_along_a_b_c": {"r²SCAN+rVV10": [224, 224, 26.2], "PBEsol": [252, 252, 29.3], "LDA": [145, 145, 37.1]}, "mean_static_permittivity": {"r²SCAN+rVV10": 158, "PBEsol": 177, "LDA": 109}, "optical_permittivity_along_a_b_c": {"PBEsol on the r²SCAN+rVV10 structure": [6.32, 6.32, 5.52], "PBEsol": [6.33, 6.33, 5.56], "LDA": [6.45, 6.45, 5.8]}, "normal to the film": {"static_permittivity's_numerical_range": {"r²SCAN+rVV10": [25.9, 26.5], "PBEsol": [28.9, 29.7], "LDA": [36.5, 37.7]}, "permittivity_between_fields_of_±1_MV_per_cm": {"r²SCAN+rVV10": 26.2, "PBEsol": 29.3, "LDA": 37.3}, "polarisation_gained_in_each_field_uC_per_cm2": {"r²SCAN+rVV10": [2.3, 2.16], "PBEsol": [2.6, 2.41], "LDA": [3.46, 2.98]}, "energy_stored_in_each_field_J_per_cm3": {"r²SCAN+rVV10": [1.2, 1.03], "PBEsol": [1.32, 1.17], "LDA": [1.76, 1.45]}}, "soft_mode_along_a_b_c_per_cm": {"r²SCAN+rVV10": [99, 99, 173], "PBEsol": [92, 92, 162], "LDA": [105, 105, 174]}, "its_share_of_the_ions'_permittivity": {"r²SCAN+rVV10": [0.27, 0.27, 0.32], "PBEsol": [0.45, 0.45, 0.34], "LDA": [0.11, 0.11, 0.28]}, "the_cell's_lowest_and_highest_optical_vibration_per_cm": {"PBEsol": [92, 796]}, "gap_eV": {"r²SCAN+rVV10": 2.27, "PBEsol": 1.86, "LDA": 1.85, "HSE06": 3.39, "dielectric-dependent hybrid": 3.35}, "dielectric-dependent_hybrid's_share_of_exact_exchange": 0.165, "space_group": {"r²SCAN+rVV10": "P4mm, with a polar distortion", "PBEsol": "P4mm, with a polar distortion", "LDA": "P4mm, with a polar distortion"}, "a_b_c_A": {"r²SCAN+rVV10": [3.91, 3.91, 4.077], "PBEsol": [3.9, 3.9, 4.061], "LDA": [3.864, 3.864, 3.999]}, "angles_deg": {"r²SCAN+rVV10": [90.0, 90.0, 90.0], "PBEsol": [90.0, 90.0, 90.0], "LDA": [90.0, 90.0, 90.0]}, "volume_per_formula_unit_A3": {"r²SCAN+rVV10": 62.32, "PBEsol": 61.76, "LDA": 59.72}, "mean_polar_shift_of_Ti_along_a_b_c_A": {"r²SCAN+rVV10": [0.0, 0.0, -0.173], "PBEsol": [0.0, 0.0, -0.17], "LDA": [0.0, 0.0, -0.137]}, "polarisation_of_the_ions'_shifts_by_formal_charges_uC_per_cm2": {"r²SCAN+rVV10": 23.6, "PBEsol": 23.7, "LDA": 19.6}, "mean_angle_at_the_anions_that_join_octahedra_deg": {"r²SCAN+rVV10": 173.8, "PBEsol": 173.8, "LDA": 174.8}, "as_a_film": {"normal_along_a_b_c": [0.0, 0.0, 1.0], "electrode's_a_A": {"r²SCAN+rVV10": [3.91], "PBEsol": [3.9], "LDA": [3.864]}, "strain_of_a_that_sets_the_plane_percent": {"r²SCAN+rVV10": [-1.72], "PBEsol": [-1.65], "LDA": [-1.54]}, "mean_stress_in_the_plane_GPa": {"r²SCAN+rVV10": -3.5, "PBEsol": -3.3, "LDA": -4.6}, "energy_over_the_stress-free_cell_meV_per_formula_unit": {"r²SCAN+rVV10": 19.1, "PBEsol": 17.6, "LDA": 23.0}}, "what_explains_them_in_r²SCAN+rVV10": {"by_element": {"Ba": {"mean_bond_A": 2.806, "shortest_bond_A": 2.753, "coordination": 11.8, "largest_shift_A": 0.1, "mean_PBEsol_born_charge_along_a_b_c_e": [2.76, 2.76, 2.86]}, "Sr": {"mean_bond_A": 2.77, "shortest_bond_A": 2.693, "coordination": 11.7, "largest_shift_A": 0.15, "mean_PBEsol_born_charge_along_a_b_c_e": [2.57, 2.57, 2.67]}, "Ti": {"mean_bond_A": 1.943, "shortest_bond_A": 1.827, "coordination": 5.4, "largest_shift_A": 0.2, "mean_PBEsol_born_charge_along_a_b_c_e": [7.04, 7.04, 5.46]}, "O": {"largest_shift_A": 0.05, "mean_PBEsol_born_charge_along_a_b_c_e": [-3.25, -3.25, -2.76]}}, "framework's_bonds": {"ideal": 24, "lost": 0, "new": 0}, "valence_edge": {"over_the_mean_potential_at_the_oxygen_cores_eV": 122.28, "elements'_shares": {"O": 0.99}}, "conduction_edge": {"over_the_mean_potential_at_the_oxygen_cores_eV": 124.55, "elements'_shares": {"Ti": 0.96}}}, "changes": {"from": "perovskite SrTiO₃ with 3 Ba for Sr in 4 formula units, in the lowest arrangement found, as a (001) film at 0% biaxial strain", "1000 over the static permittivity normal to the film": {"r²SCAN+rVV10": 24.0, "PBEsol": 21.5, "LDA": 20.6, "methods_agree_on_the_sign": "yes"}, "1000 over the mean static permittivity": {"r²SCAN+rVV10": -7.9, "PBEsol": -7.1, "LDA": 2.3, "methods_agree_on_the_sign": "no"}, "the permittivity between fields of ±1 MV/cm normal to the film": {"r²SCAN+rVV10": -250.8, "PBEsol": -250.7, "LDA": -212.7, "methods_agree_on_the_sign": "yes"}, "the gap, in eV": {"r²SCAN+rVV10": -0.36, "PBEsol": -0.36, "LDA": -0.18, "HSE06": -0.35, "dielectric-dependent hybrid": -0.38, "methods_agree_on_the_sign": "yes"}}, "wholly_in_r²SCAN+rVV10": {"method": "The same structure and force constants, with r²SCAN+rVV10's own optical permittivity and Born charges, from finite fields on a k-mesh of their own. In tests in PBEsol, such meshes made the optical permittivity 2 to 3% too low.", "static_permittivity_along_a_b_c": [214, 214, 25.5], "optical_permittivity_along_a_b_c": [5.64, 5.64, 5.03]}, "r²SCAN+rVV10_structure": {"cell_A": [[3.91, 3.91, 0.0], [3.91, -3.91, 0.0], [0.0, 0.0, -8.155]], "fractional_positions": {"Ba": "0.0000 0.0000 0.5058; 0.5000 0.5000 0.5058; 0.5000 0.5000 0.0051", "Sr": "0.0000 0.0000 0.0110", "Ti": "0.0000 0.5000 0.7676; 0.0000 0.5000 0.2608; 0.5000 0.0000 0.7676; 0.5000 0.0000 0.2608", "O": "0.0000 0.5000 0.4872; 0.0000 0.5000 0.9916; 0.2488 0.2488 0.7489; 0.5000 0.0000 0.4872; 0.2476 0.2476 0.2406; 0.5000 0.0000 0.9916; 0.2488 0.7512 0.7489; 0.2476 0.7524 0.2406; 0.7512 0.2488 0.7489; 0.7512 0.7512 0.7489; 0.7524 0.2476 0.2406; 0.7524 0.7524 0.2406"}}, "notes_on_the_results": {"doubts": ["The dopants have one of several orientations to the film, the same at every strain. In the stress-free cell, PBEsol's permittivity is 88.6 normal to this plane, and 73.4 to 88.6 over the planes that are equivalent without dopants or distortions.", "In r²SCAN+rVV10, PBEsol and the LDA the cell is polar, so its permittivity may be a frozen ferroelectric's, and far from that at room temperature."]}, "run_times": ["a search with the learned potential PET-MAD, 3 runs (20 atoms): 83 to 105 s each on 16 vCPUs (AMD EPYC).", "PBEsol relaxation in VASP, 7 runs (20 atoms): 119 to 1,332 s each on 16 vCPUs (AMD EPYC, Intel Xeon).", "PBEsol forces on displaced atoms in VASP, 6 runs (20 atoms): 727 to 1,445 s each on 16 vCPUs (AMD EPYC).", "r²SCAN+rVV10 relaxation in VASP, 3 runs (20 atoms): 704 to 2,132 s each on 16 vCPUs (AMD EPYC, Intel Xeon).", "PBEsol permittivity and Born charges by perturbation theory in VASP, 3 runs (20 atoms): 835 to 1,709 s each on 16 vCPUs (AMD EPYC, Intel Xeon).", "r²SCAN+rVV10 forces on displaced atoms in VASP, 7 runs (20 atoms): 607 to 1,011 s each on 16 vCPUs (AMD EPYC, Intel Xeon).", "r²SCAN+rVV10 relaxation under constant forces in VASP, 2 runs (20 atoms): 749 to 825 s each on 16 vCPUs (AMD EPYC).", "r²SCAN+rVV10 levels on a fine mesh in VASP (20 atoms): 465 s on 16 vCPUs (AMD EPYC).", "PBEsol relaxation under constant forces in VASP, 2 runs (20 atoms): 223 to 248 s each on 16 vCPUs (AMD EPYC).", "PBEsol levels on a fine mesh in VASP, 3 runs (20 atoms): 173 to 249 s each on 16 vCPUs (AMD EPYC).", "LDA relaxation in VASP, 3 runs (20 atoms): 314 to 1,963 s each on 16 vCPUs (AMD EPYC, Intel Xeon).", "LDA forces on displaced atoms in VASP, 3 runs (20 atoms): 275 to 752 s each on 16 vCPUs (AMD EPYC).", "LDA permittivity and Born charges by perturbation theory in VASP (20 atoms): 704 s on 16 vCPUs (AMD EPYC).", "LDA relaxation under constant forces in VASP, 2 runs (20 atoms): 192 to 209 s each on 16 vCPUs (AMD EPYC, Intel Xeon).", "LDA levels on a fine mesh in VASP (20 atoms): 243 s on 16 vCPUs (AMD EPYC).", "HSE06 single point in VASP, 2 runs (20 atoms): 292 to 407 s each on 32 vCPUs (AMD EPYC, Intel Xeon).", "dielectric-dependent hybrid single point in VASP (20 atoms): 399 s on 32 vCPUs (AMD EPYC).", "r²SCAN+rVV10 permittivity and Born charges in finite fields in VASP (20 atoms): 1,487 s on 32 vCPUs (AMD EPYC)."]}